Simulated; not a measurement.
{"formula": "ThOSe", "space_group": "P4/nmm", "property": "point defect", "of": {"defect": "F on Se's site"}, "method": {"name": "HSE06 supercell at one k-point, with the atoms held where r²SCAN left them after a search in PBEsol, and corrected for its size", "program": "VASP 6.6.1, with our DFT code for the band gap and the permittivities, and pydefect 0.10.1 for the correction"}, "notes": ["Charges from +1 to −1 were calculated, in a supercell of 48 atoms whose images lie 10.7 Å apart. There, at one mean-value k-point, away from Γ, VASP relaxed ten defect structures with PBEsol, and then, with r²SCAN, the best at each charge that the defect held. A relaxation stops, often at its first step in the second functional, once it is predicted to gain under 4 meV more in the first or 8 meV in the second, and that gain is counted. One that runs out of steps may have up to 50 meV left. The size correction (after Kumagai and Oba) uses a static permittivity of 22 to 26 by axis.", "Only the nearest neighbours are listed, so longer bonds may be left out.", "A shallow level's depth isn't the hybrid's own, since the model takes its mass and permittivity from the study in r²SCAN.", "The remaining notes are on the crystal's structure and ground state.", "The gap in r²SCAN is typically 20 to 30% too narrow, by our tests.", "With spin–orbit coupling a gap in r²SCAN is usually too narrow, so it needn't be nearer the real one than the gap without."], "caution": "Some of these results are doubtful; see the notes after them.", "values": {"host_band_gap_eV": 1.61, "stable_charges": [1, 0], "transition_levels": [{"charges": "+1/0", "above_valence_band_eV": 1.6, "below_conduction_band_eV": 0.01, "kind": "shallow donor"}]}, "structure": {"origin_choice": 2, "cell": {"a": 4.038, "c": 7.071}, "sites": [["Th", "2c", 0.25, 0.25, 0.1876], ["O", "2a", 0.75, 0.25, 0], ["Se", "2c", 0.25, 0.25, 0.6384]], "relaxed_in": "r²SCAN", "starting_structure": "a measured one from the Crystallography Open Database"}, "ground_state": {"method": "r²SCAN", "program": "our DFT code", "energy_above_hull_meV_per_atom": 0, "magnetic_order": "none"}, "notes_on_the_results": {"notes": ["VASP then ran HSE06 on two of the defect's structures and on the perfect cell, with the atoms held. Those are the states that were stable in r²SCAN or might become so, and the hybrid hasn't tested any other charge. The valence-band top is the perfect cell's highest level, moved by r²SCAN's step from its k-point to the true top, and the gap of 1.6 eV is HSE06's by our DFT code. These values leave out spin–orbit coupling, which narrows the ground state's gap by 0.20 eV.", "As the Fermi level rises through the gap, the defect's charge goes from +1 to 0. (+1/0) is shallow: no deeper state of its electron was found, and a hydrogen-like model with a calculated band mass of 0.5 free-electron masses binds it by roughly 0.011 eV. No negative state was found to be stable in the gap.", "Counting from the valence-band top, the study from r²SCAN's energies, in the same gap, has (+1/0) shallow, about 0.011 eV from the conduction-band bottom by a hydrogen-like model.", "At a charge of +1, it has 2 Th at 2.51 Å, 4 O at 2.57 to 3.28 Å and 2 Se at 3.38 Å, where Se had 5 Th at 3.11 to 3.19 Å, 4 O at 3.26 Å and 4 Se at 3.46 Å (of which 3 Th are now 3.49 to 3.83 Å away and 2 Se are now 3.99 Å away), and lies 0.8 Å off the site.", "In HSE06 some of the charge is in a band at a charge of 0, so that state is left out.", "Much of the conduction-band bottom lies on Th, whose 5f levels r²SCAN misplaces, so the defect's levels are less sure than usual. At a charge of −1 the extra electrons spread widely from each of the search's usual starting structures that settled in PBEsol, whose conduction band lies too low. So four distorted starting structures were relaxed again at a k-point where that band lies 0.45 eV higher. None gave a settled structure with those electrons localised in the gap. A DX centre isn't ruled out.", "These further numbers aren't settled. A state at a charge of 0 isn't counted, since some of the charge is in a band. If it is counted, then by HSE06's own states, at +1 and 0, (+1/0) lies 0.56 eV inside the conduction band. The energy of so spread an electron depends on the cell. At its one k-point, the perfect crystal's lowest empty level lies 0.70 eV above the conduction-band bottom, and the electron gains up to 0.14 eV by exchange with itself."], "on_the_method": {"known_error": "Twenty donors' levels were 0.13 eV from measured ones on average, but the eight deeper than 0.1 eV were 0.3 off and the worst 1.2."}}, "run_times": {"this_property": ["Our DFT code, r²SCAN single point (6 atoms, 72 k-points): 6 s on 4 vCPUs (AMD EPYC).", "Our DFT code, HSE06 single point (6 atoms, 128 k-points): 35 s on 16 vCPUs (AMD EPYC).", "Our DFT code, r²SCAN single point with band energies (6 atoms, 144 k-points, bands at 4 k-points): 7 s on 4 vCPUs (AMD EPYC).", "Our DFT code, r²SCAN DFPT Γ-point phonons, permittivity and Born charges with their ground state (6 atoms, 192 k-points, further k-points of its own for the field's response): 34 s on 16 vCPUs (AMD EPYC).", "pydefect, finite-size charge corrections, 11 runs: 2 to 3 s each on 4 vCPUs, summing to 23 s.", "Its runs, timed or not, include those on the perfect crystal, and the semilocal search for the defect's structures."]}}